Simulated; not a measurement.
{"formula": "K4TlMn3Br12", "space_group": "Im-3m", "property": "magnetic ground state among collinear orders", "method": {"name": "r²SCAN+U+rVV10 (U = 1.7 eV on Mn)", "program": "dft", "known_error": "On oxides and halides with a U in our tests, it told rightly whether a magnet has a net moment or is an antiferromagnet in 158 of 184, missed measured ordered moments by 0.3 μB on average, and gave an order to 10 of 11 that really have none. Its competing phases and elements may have used any of our builds. Put on one zero, their energies agreed within 0.13 meV per atom in nine of ten, but about one magnetic run in fifty ended in another state."}, "notes": ["The moments are spins alone, and a site's is that within a sphere whose radius is about 0.4 of its atom's shortest bond.", "A label such as Br2 counts that element's sites, in the structure's order.", "The values with spin–orbit coupling rest on a further run, with no atom moved and the spins started along c. All the others leave it out.", "In our tests on five chlorides and bromides, the gap in r²SCAN with a U was up to 1.5 eV too narrow."], "caution": "Some of these results are doubtful; see the notes after them.", "values": {"magnetic_order": "antiferromagnetic", "kind_of_order_is_decided_in_this_method": true, "net_moment_μB_per_formula_unit": 0.0, "site_moments_μB": {"Tl": [0.19, -0.19], "Mn": [4.41, -4.41], "Br2": [0.03, -0.03]}, "with_spin_orbit": {"sizes_of_spin_moments_μB": {"Tl": 0.19, "Mn": 4.41}}, "without_it_on_the_same_k_points": {"sizes_of_spin_moments_μB": {"Tl": 0.19, "Mn": 4.41}}, "list_of_orders": [{"order": "the ground state's order (spins opposed in all of the Mn–Mn pairs at 5.41 Å)", "energy_meV_per_magnetic_atom": -26}, {"order": "parallel spins", "energy_meV_per_magnetic_atom": 0}, {"order": "spins opposed in 2/3 of the Mn–Mn pairs at 5.41 Å", "energy_meV_per_magnetic_atom": 7.6}]}, "structure": {"cell": {"a": 10.815}, "sites": [["K", "8c", 0.25, 0.25, 0.25], ["Tl", "2a", 0, 0, 0], ["Mn", "6b", 0, 0.5, 0.5], ["Br", "12d", 0.25, 0, 0.5], ["Br", "12e", 0.264, 0, 0]], "relaxed_in": "r²SCAN+U+rVV10 (U = 1.7 eV on Mn)", "starting_structure": "a calculated one from the Alexandria database"}, "ground_state": {"method": "r²SCAN+U+rVV10", "program": "dft", "energy_above_hull_meV_per_atom": 85}, "notes_on_the_results": {"notes": ["By their coarse meshes of k-points, the list's energies can be several meV off.", "Spins are opposed in all of the Mn–Mn pairs at 5.41 Å and in none at 7.65 Å. The spins form alternating (111) layers, 3.1 Å apart. The pairs that Br bridges at over 140° are Mn–Br–Mn at 5.41 Å (180°), all opposed.", "This is the lowest state found from three collinear starts. The list's distances and energies, per Mn, are from rougher runs with fewer k-points, on the structure relaxed from parallel spins. With the two compared states relaxed and with the full k-points, this state lies 26 meV per Mn below parallel spins.", "The electrons with a U may settle in several states, and this is the lowest that a search found in this cell.", "The ground state's band edges weren't searched for again with spin–orbit coupling, so its gap with that may be too wide."]}}